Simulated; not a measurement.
{"property": "capture of carriers at a defect's level", "host": "Hf₀.₅Zr₀.₅O₂ in hafnia's polar orthorhombic form, with Hf and Zr in alternate (001) planes", "formula": "HfZrO4", "space_group": "Pc", "defect": "C on a site of O next to F on a site of O", "symbol": "C_O–F_O", "level": "(+1/0)", "lies_on": "site 1 of O's 4 kinds (1 Hf and 2 Zr at a mean 2.11 Å in the crystal) and site 4 of O's 4 kinds (2 Hf and 2 Zr at a mean 2.19 Å in the crystal)", "method": "Every value is calculated by DFT, and not measured, in our plane-wave PAW DFT code. Each is under its method's name: the screened hybrid HSE06; DD-r²SCAN, which is r²SCAN with a share of 1/ε∞ = 0.205 of unscreened exact exchange; the middle-range hybrid HISS; or plain r²SCAN, whose gap is too narrow. The cell has 144 sites, on r²SCAN's lattice, with one mean-value k-point and smooth cutoffs centred on 510 eV (HSE06 and HISS) and 570 eV (DD-r²SCAN and r²SCAN). Each charge's start came from a search of many sites, shapes and spins in r²SCAN and HSE06, on an earlier build. HSE06 relaxed those starts. To find two states that a downhill path joins, one charge's structure is then given the other charge and relaxed. Each method relaxed both states at those spins, and followed each along the line through the minima, with closed shells kept unpolarised. Lower electronic states were searched for at both minima's structures, and not at the other points. The points take a looser SCF tolerance than the default, which moved a test's energy by under 0.2 meV. Where the carrier leaves its orbital on the defect, the difference of the two curves is extended as a straight line. Levels have Kumagai and Oba's correction (Phys. Rev. B 89, 195205), and count from that method's own band edges. The ions beyond the cell are added, as a second vibration that a point charge displaces, to the relaxation energies, Huang–Rhys factors, light, barriers and cross-sections. Cross-sections follow Alkauskas, Yan and Van de Walle (Phys. Rev. B 90, 075202), on each method's anharmonic curves. All take HSE06's electron–phonon coupling with the bands within 26 meV of the edge, uncorrected for the cell's charge, and a point charge's Sommerfeld factor at HSE06's harmonic mean mass. That analysis is by our own code. There is no spin–orbit coupling, dispersion term, vibrational entropy or narrowing of the gap by vibrations.", "lab_check": {"result": "This kind missed most of the marks that were set before it was compared with measurements. Only its levels passed. The figures are HSE06's, mostly for Si, Ge and GaN, and no gate oxide or silicon nitride was checked.", "levels": "Passed in HSE06 and DD-r²SCAN, and missed in the other two. 55 of 57 were found, and missed by 0.13 eV on average (10% of the gap), and by up to 0.67. DD-r²SCAN's missed by 0.13, HISS's by 0.18 and r²SCAN's by 0.28. Differences within a host missed by 0.14 eV, which is 90% of their mean size, though those over 0.2 eV had the right sign in 93% of pairs. The only three in oxides (Ga₂O₃ and ZnO) were all about 0.4 eV too shallow (34 to 71% of their depth). HSE06's gaps of GaN and AlN are 8% too narrow, and the other hybrids' 5 to 16% too wide. Oxides' gaps may be further off.", "relaxation_energies": "Missed. 20 were too large by 0.17 eV on average (53% of the measured mean), as an offset and not a factor, and the other hybrids' were larger still. In GaN about 0.07 eV of that comes from how the measured ones are defined. Changes within a host were good to 28%, and those over 0.1 eV had the right sign in 96% of pairs. Ten phonon energies were 37% too low, largely as they leave out the ions beyond the cell.", "light": "Missed. All 16 energies were too low, by 0.45 eV on average (17%; DD-r²SCAN's missed by 12% and HISS's by 11%) and by up to 1.3 in ZnO, though changes over 0.2 eV within a host all had the right sign. Ten widths in GaN were within 11% on average, but their order was unreliable.", "cross_sections": "Missed badly. 30 of 44 got a value. The 16 that release under three times their relaxation energy were off by a median factor of 10, and by up to 10⁵. The other 14 were off by a median factor of about 6,000, and by up to 10¹⁰ or more, nearly all too low, as were all 7 at attractive centres.", "barriers": "Missed. The cross-sections' own had a value for only 11, which missed by 0.02 eV on average, or as much as their size. Of the 16 classical barriers on the curves, 8 were under 0.1 eV, and the rest were 0.12 to 2.3 eV. So a high barrier or a small cross-section here doesn't show that the real capture is slow."}, "known_error": "A random sample, of 69 levels of 25 defects, was repeated in HSE06 in a cell about twice as large, at one k-point. In gaps over 2 eV the levels moved by 0.3% of the gap on average, the relaxation energies by 1.5% of their mean and the barriers by 5% of theirs. In narrower gaps those were 1.3%, 7% and 27%, the last mostly in a few cases. Cross-sections typically moved under twofold, but at worst by over 10⁵ (in Ge). By the later, fuller set of those repeats, about one in nine distances between the minima, and one in seven Huang–Rhys factors, moved by 10% or more. Searching 26 crossings in all coordinates changed their barriers by about 20% of their mean, and lowered 5 by over 0.1 eV. In a small cell, VASP's HSE06 repeated 172 sums of the two relaxation energies to 0.3% of their mean in the wider gaps, and to 0.5% in the narrower. In one more it ended in another electronic state, and was 55% higher. A barrier that rests on an extended curve is rough. Searching 61 defects again, with three times the random moves, found a lower state at 7 of their 183 stable charges (4%).", "definitions": "Q is the mass-weighted distance along the straight line from the higher charge's minimum (x = 0) to the lower's (x = 1). A charge's relaxation energy is its energy at the other's structure above its own minimum. Its phonon energy is from the cell's curvature along Q about that minimum, and its Huang–Rhys factor counts the phonons in its relaxation. A barrier on the curves is the least classical energy at which the two states meet, with the carrier at its band's edge. Tunnelling or a crossing off the line can make a real activation energy far lower, and a repulsive centre's field adds to it. Marcus's is (released − λ)²/4λ, for the mean relaxation energy λ, where the two are within twofold. A capture is inverted if it releases more than the final charge's relaxation energy. Light's energies are vertical ones, between the level and that band's edge. They're given where they lie in the gap and both charges keep the carrier on the defect, and don't show that it glows. A width is at half height, for a Gaussian. It takes one vibration along the line for all those in the cell, and so is narrower than they would give wherever soft and stiff ones both take part. A cross-section is for direct capture by many phonons alone, into one final structure, and is the coefficient over √(3kT/m), with the density-of-states mass. It leaves out capture through excited or hydrogen-like states, other vibrations, Auger capture and light, so a real one can be far larger. The carrier is taken to be in its band, though many oxides trap holes by themselves. A host's atom between the sites, with an empty site beside it, has sometimes just swung aside by about 1 Å, with its bonds whole. A small v is a vacancy.", "notes_with_values_in_HSE06_unless_they_name_another_method": ["In this host HSE06 traps a hole with no defect, about 0.35 eV from its band's edge. So a defect binds one only by as much as its level is deeper than that.", "Some of these results are doubtful; see the notes after them."], "band_gap_eV": {"HSE06": 5.62, "DD-r²SCAN": 6.33, "HISS": 6.49, "r²SCAN": 4.47}, "level_above_valence_band_eV": {"HSE06": 2.68, "DD-r²SCAN": 2.88, "HISS": 3.19, "r²SCAN": 1.78}, "distance_between_the_minima_u½Å": {"HSE06": 5.93, "DD-r²SCAN": 5.85, "HISS": 5.81, "r²SCAN": 5.89}, "longest_move_of_an_atom_Å": {"HSE06": 0.6, "DD-r²SCAN": 0.58, "HISS": 0.6, "r²SCAN": 0.55}, "part_of_each_relaxation_energy_from_ions_beyond_the_cell_eV": 0.29, "states": [{"charge": 1, "net_spin_μB": 0, "structure_in_HSE06": "One C lies 0.40 Å from a 4-fold site of O, with 1 O at 1.60 Å, 2 Hf at 2.15 to 2.20 Å and 2 Zr at 2.32 to 2.41 Å. One F lies on a 3-fold site of O, with 2 Zr at 2.17 to 2.28 Å, 1 Hf at 2.26 Å and 4 O at 2.44 to 2.75 Å. Those two atoms are 2.87 Å apart.", "relaxation_energy_eV": {"HSE06": 1.7, "DD-r²SCAN": 1.69, "HISS": 1.78, "r²SCAN": 1.44}, "phonon_energy_meV": {"HSE06": 35, "DD-r²SCAN": 34, "HISS": 36, "r²SCAN": 30}, "Huang_Rhys_factor": {"HSE06": 44.0, "DD-r²SCAN": 45.0, "HISS": 45.0, "r²SCAN": 41.0}}, {"charge": 0, "net_spin_μB": 1, "structure_in_HSE06": "One C lies on a 4-fold site of O, with 2 Hf at 2.15 to 2.26 Å, 2 Zr at 2.20 to 2.22 Å and 5 O at 2.54 to 2.79 Å. One F lies on a 3-fold site of O, with 2 Zr at 2.20 to 2.27 Å, 1 Hf at 2.26 Å, 5 O at 2.44 to 2.82 Å and 1 C at 2.81 Å. Those two atoms are 2.81 Å apart.", "relaxation_is_a_rough_one_from_an_extended_curve_in": "HSE06 and r²SCAN", "relaxation_energy_eV": {"HSE06": 3.13, "DD-r²SCAN": 3.08, "HISS": 3.2, "r²SCAN": 2.94}, "phonon_energy_meV": {"HSE06": 29, "DD-r²SCAN": 30, "HISS": 31, "r²SCAN": 28}, "Huang_Rhys_factor": {"HSE06": 100.0, "DD-r²SCAN": 97.0, "HISS": 97.0, "r²SCAN": 98.0}}], "electron_capture": {"reaction": "C_O–F_O(+1) + e⁻ → C_O–F_O(0)", "centre": "attractive", "energy_released_eV": {"HSE06": 2.94, "DD-r²SCAN": 3.45, "HISS": 3.31, "r²SCAN": 2.69}, "barrier_rests_on_an_extended_curve_in": "HSE06, DD-r²SCAN, HISS and r²SCAN", "barrier_on_the_curves_eV": {"HSE06": 0.01, "DD-r²SCAN": 0.0, "HISS": 0.01, "r²SCAN": 0.01}, "Marcus's_barrier_eV": {"HSE06": 0.03, "DD-r²SCAN": 0.12, "HISS": 0.07}, "emitted_light_eV": {"DD-r²SCAN": 0.37, "HISS": 0.11}, "absorbed_light_that_frees_the_carrier_eV": {"HSE06": 4.65, "DD-r²SCAN": 5.14, "HISS": 5.09, "r²SCAN": 4.12}, "direct_multiphonon_cross_section_at_300_K_cm²": {"HSE06": 1.9e-14, "DD-r²SCAN": 1.9e-14, "HISS": 1.6e-14, "r²SCAN": 1.6e-14}, "its_range_among_the_hybrids_in_decades": 0.1, "in_HSE06": {"coupling_eV_per_u½Å": 0.0056, "coupling_taken_at": "C_O–F_O(0)", "Sommerfeld_factor_at_300_K": 9.2, "coefficient_at_300_K_cm³_per_s": 1.6e-07, "cross_section_cm²": {"150 K": 4.2e-14, "450 K": 1.1e-14}, "its_activation_energy_near_300_K_eV": -0.03}}, "hole_capture": {"reaction": "C_O–F_O(0) + h⁺ → C_O–F_O(+1)", "centre": "neutral", "energy_released_eV": {"HSE06": 2.68, "DD-r²SCAN": 2.88, "HISS": 3.19, "r²SCAN": 1.78}, "barrier_on_the_curves_eV": {"HSE06": "not found, as the level stops moving", "DD-r²SCAN": "not found, as the level stops moving", "HISS": "not found, as the level stops moving", "r²SCAN": 0.06}, "Marcus's_barrier_eV": {"HSE06": 0.01, "DD-r²SCAN": 0.03, "HISS": 0.05}, "emitted_light_eV": {"HSE06": 0.97, "DD-r²SCAN": 1.19, "HISS": 1.4, "r²SCAN": 0.34}, "its_width_at_0_K_eV": {"HSE06": 0.42, "DD-r²SCAN": 0.43, "HISS": 0.43}, "absorbed_light_that_frees_the_carrier_eV": {"DD-r²SCAN": 5.96, "HISS": 6.39}, "doubts_on_the_cross_section": "In r²SCAN the curves cross close to the minimum at which the coupling was taken, where a coupling that is linear in the move vanishes, so the cross-section may be off tenfold or more, mostly by being too small.", "direct_multiphonon_cross_section_at_300_K_cm²": {"r²SCAN": 1.8e-17}, "in_HSE06": {"coupling_eV_per_u½Å": 0.0096, "coupling_taken_at": "C_O–F_O(0)", "Sommerfeld_factor_at_300_K": 1.0}}, "agreement_between_methods": {"the_level_lies": {"in the gap's lower half": "HSE06, DD-r²SCAN, HISS and r²SCAN"}, "the_electron's_capture_is": {"not inverted": "HSE06 and r²SCAN", "inverted": "DD-r²SCAN and HISS"}, "the_hole's_capture_is": {"inverted": "HSE06, DD-r²SCAN, HISS and r²SCAN"}, "range_of_λ_among_the_hybrids_as_percent_of_its_mean": 4}, "atoms_in_HSE06": {"orbital_that_takes_the_carrier": "By Löwdin's projections at x = 0.4 and one k-point, which can make like atoms differ, it has 42% on C1 (mostly p), 15% on O1 (mostly p), 12% on Zr3 (mostly d) and 9% on Zr1 (mostly d), and 3% on the half of the atoms that is furthest from the defect.", "bonds_and_near_distances_that_change_most_Å_from_+1_to_0": ["O1–C1 1.604 → 2.559", "O1–Zr5 2.770 → 2.245", "Hf2–O9 2.991 → 3.284", "Zr4–O1 2.407 → 2.123", "Zr5–O10 2.994 → 3.212", "Zr3–C1 2.408 → 2.222"], "columns": "atom | place at x = 0, in Å from the defect's middle | move to x = 1, in Å | moments at x = 0 and 1, in μB | Bader charges likewise", "nearest_atoms": ["C1 | 0.32 -1.31 -0.48 | 0.09 -0.01 0.37 | 0.00 0.53 | -1.13 -1.55", "F1 | -0.32 1.31 0.48 | -0.01 0.00 0.02 | 0.00 0.00 | -0.83 -0.83", "O1 | 0.20 -1.34 -2.08 | 0.08 -0.12 -0.58 | 0.00 0.06 | -1.21 -1.38", "Hf1 | 2.00 -0.34 -1.39 | -0.13 -0.11 -0.03 | 0.00 0.03 | 2.66 2.67", "Zr1 | -1.23 -0.56 1.07 | 0.00 -0.02 0.08 | 0.00 0.05 | 2.66 2.62", "Hf2 | -0.91 -2.96 -1.27 | 0.16 0.14 -0.08 | 0.00 0.09 | 2.69 2.70", "Hf3 | -0.79 2.32 -1.49 | 0.00 -0.03 0.00 | 0.00 0.00 | 2.79 2.78", "Zr2 | 1.62 2.30 1.19 | 0.00 -0.03 -0.01 | 0.00 0.00 | 2.75 2.74", "Zr3 | 1.53 -2.77 1.00 | -0.02 -0.05 0.10 | 0.00 0.10 | 2.67 2.62", "O2 | 0.51 3.53 -0.15 | 0.00 -0.01 0.00 | 0.00 0.00 | -1.39 -1.39", "O3 | -2.88 0.55 0.38 | 0.02 -0.01 0.00 | 0.00 0.00 | -1.36 -1.37", "O4 | -2.12 3.23 -0.14 | 0.00 0.00 -0.01 | 0.00 0.00 | -1.38 -1.39", "O5 | -2.33 -1.90 -0.13 | 0.06 -0.01 -0.01 | 0.00 0.01 | -1.37 -1.38", "O6 | 0.97 1.23 2.91 | -0.01 0.00 0.01 | 0.00 0.00 | -1.37 -1.38", "O7 | 0.28 -1.45 2.26 | -0.02 -0.01 0.16 | 0.00 0.05 | -1.39 -1.38", "Zr4 | -1.13 -0.42 -3.86 | 0.04 -0.04 -0.07 | 0.00 0.00 | 2.73 2.74", "Zr5 | 1.59 -2.93 -3.88 | -0.06 0.10 -0.06 | 0.00 0.00 | 2.73 2.74", "O8 | 0.52 -1.46 -4.98 | -0.02 -0.01 -0.24 | 0.00 0.00 | -1.40 -1.39", "O9 | -2.87 -4.52 0.37 | -0.04 -0.03 0.06 | 0.00 0.00 | -1.38 -1.37", "O10 | 3.55 -4.45 -2.21 | 0.05 -0.05 0.07 | 0.00 0.00 | -1.39 -1.38"]}, "curves_in_HSE06": {"columns": "x | Q in u½Å | the cell's energy in eV above its own minimum, of C_O–F_O(+1) | of C_O–F_O(0). Brackets mark a point that the curve leaves out, as one charge's electrons are changing their state there or before it, and a dash one that wasn't obtained.", "points": ["-0.47 | -2.80 | 2.694 | –", "-0.39 | -2.29 | 1.468 | –", "-0.28 | -1.67 | 0.624 | –", "-0.22 | -1.33 | 0.350 | (3.126)", "0.00 | 0.00 | 0.000 | (2.575)", "0.20 | 1.19 | 0.131 | 1.993", "0.40 | 2.37 | 0.396 | 1.200", "0.60 | 3.56 | 0.703 | 0.549", "0.80 | 4.75 | 1.036 | 0.140", "1.00 | 5.93 | 1.418 | 0.000", "1.20 | 7.12 | 1.861 | 0.151", "1.40 | 8.29 | 2.498 | 0.619", "1.59 | 9.41 | (3.419) | 1.428", "1.77 | 10.51 | – | 2.626"]}, "repeats": {"HSE06_in_96_sites_at_one_k_point": {"note": "A relaxation energy is a rough one, from an extended curve.", "level_above_valence_band_eV": 2.69, "distance_u½Å": 6.02, "relaxation_energies_eV": [1.71, 3.1], "barriers_eV": {"electron": 0.0, "hole": "not found, as the level stops moving"}}}, "host_crystal": {"primitive_cell_Å": ["0.0000 5.0511 0.0000", "-0.0077 0.0000 5.0781", "5.2654 0.0000 -0.0080"], "supercell_matrix": [[-2, 1, -1], [1, -2, -1], [-1, -2, 1]], "nearest_image_Å": 12.5, "means_over_directions_in_r²SCAN": {"optical_permittivity": 4.88, "static_permittivity": 23.6, "mean_longitudinal_optical_phonon_meV": 83}, "masses_of_one_band_and_valley_in_HSE06": {"electron": {"density_of_states": 1.8, "harmonic_mean": 1.8}, "hole": {"density_of_states": 2.5, "harmonic_mean": 1.7}}}, "notes_on_the_results": {"notes_with_values_in_HSE06_unless_they_name_another_method": ["This C_O–F_O(+1) lies 0.37 eV above the lowest that was found at that charge, which lies on site 1 of O's 4 kinds (1 Hf and 2 Zr at a mean 2.11 Å in the crystal) and site 2 of O's 4 kinds (2 Hf and 1 Zr at a mean 2.11 Å in the crystal). The level between the two charges' lowest states, which needs a change of site, is at 3.05 eV from the valence band's edge.", "At the other charge's structure C_O–F_O(+1) has a lower electronic state than the one whose values are given: by 0.54 eV in HSE06 (net spin 2 μB), 0.56 eV in DD-r²SCAN (net spin 0 μB), 0.69 eV in HISS (net spin 2 μB) and 0.51 eV in r²SCAN (net spin 2 μB).", "C_O–F_O(0) is never the lowest charge (a negative U), by at least 0.15 eV: +1 and -1 are equal at 2.90 eV from the valence band's edge, though their lowest states and its own aren't all on one kind of site.", "In HSE06, DD-r²SCAN and HISS the level stops moving along the line before it reaches the valence band. An excited state, which an extended curve may follow, or other motions could still take it there, so this doesn't show that holes are captured slowly.", "In DD-r²SCAN and HISS the carrier changes its orbital on the defect between the minima. The curves keep to one orbital, so barriers beyond that change are less sure."]}, "run_times": ["HSE06 relaxation and search for lower electronic states in our DFT code, 4 runs (144 atoms): 31 to 50 s each on one H100.", "HSE06 in our DFT code: both charges' relaxations, the points of both curves, and the searches for lower electronic states, 2 runs (96 to 144 atoms): 164 to 279 s each on one H100.", "HSE06 relaxation of the perfect supercell, and band edges in the primitive cell, in our DFT code, 2 runs (96 to 144 atoms): 12 to 24 s each on one H200.", "HSE06 electron–phonon couplings with the band edges in our DFT code (144 atoms): 154 s on one H100.", "DD-r²SCAN in our DFT code: both charges' relaxations, the points of both curves, and the searches for lower electronic states (144 atoms): 348 s on one H100.", "DD-r²SCAN relaxation of the perfect supercell, and band edges in the primitive cell, in our DFT code (144 atoms): 31 s on one H200.", "HISS in our DFT code: both charges' relaxations, the points of both curves, and the searches for lower electronic states (144 atoms): 442 s on one H100.", "HISS relaxation of the perfect supercell, and band edges in the primitive cell, in our DFT code (144 atoms): 34 s on one H200.", "r²SCAN in our DFT code: both charges' relaxations, the points of both curves, and the searches for lower electronic states (144 atoms): 1,439 s on 32 vCPUs (AMD EPYC 9755).", "r²SCAN relaxation of the perfect supercell, and band edges in the primitive cell, in our DFT code (144 atoms): 30 s on 32 vCPUs (AMD EPYC)."]}